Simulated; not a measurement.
{"formula": "Tl2UO2Cl4", "space_group": "C2/m", "property": "refractive index and optical absorption", "method": {"name": "r²SCAN with spin–orbit coupling, by independent particles, with the shift that would give HSE06's gap without the coupling, and without excitons, local fields or phonons", "program": "dft", "known_error": "In our tests it missed 15 measured gaps of compounds of Tl, Pb or Bi by 0.4 eV on average, mostly too low, and eight refractive indices were 4% too high."}, "notes": ["Each transition is smeared by 0.1 eV, which limits how well an onset is placed.", "In our tests on five halides of Tl or Pb, HSE06's gap with the coupling was 0.4 to 1.0 eV narrower than the measured one.", "The remaining notes are on the crystal's structure and ground state.", "Where empty 5f levels set the gap, that in r²SCAN+rVV10 can be far narrower than a hybrid functional's, and we haven't tested it against measurement.", "With spin–orbit coupling a gap in r²SCAN+rVV10 is usually too narrow, so it needn't be nearer the real one than the gap without."], "caution": "Some of these results are doubtful; see the notes after them.", "structure": {"cell": {"a": 11.145, "b": 7.411, "c": 5.449, "beta": 99.65}, "sites": [["Tl", "4i", 0.3347, 0, 0.6886], ["U", "2a", 0, 0, 0], ["O", "4i", 0.1239, 0, 0.2528], ["Cl", "8j", 0.1102, 0.2608, 0.7835]], "relaxed_in": "r²SCAN+rVV10", "starting_structure": "a calculated one, made by putting other elements into a structure from the Materials Project or the Crystallography Open Database and relaxing it with the learned potential PET-OMat"}, "values": {"refractive_index_at_long_wavelengths": 1.94, "electronic_permittivity": 3.76, "refractive_index_at_589_nm": 2.0, "refractive_index_at_589_nm_by_polarisation": {"at 48° from c": 1.96, "along b": 2.01, "at 38° from a": 2.03}, "birefringence_at_long_wavelengths": 0.045, "birefringence_at_589_nm": 0.07, "abbe_number": 21, "onset_of_direct_absorption_at_1_per_μm_eV": 3.42, "onset_above_band_gap_eV": 0.18, "onset_of_direct_absorption_at_10_per_μm_eV": 4.25, "direct_absorption_at_589_nm_per_μm": 0, "efficiency_of_an_ideal_solar_cell_0.5_μm_thick_by_direct_absorption_percent": 1.6}, "ground_state": {"method": "r²SCAN+rVV10", "program": "dft", "energy_above_hull_meV_per_atom": 0, "magnetic_order": "none"}, "notes_on_the_results": {"notes": ["Every transition is moved up by 1.37 eV, which without the coupling would make the least direct gap 3.53 eV, as in HSE06. The coupling narrows r²SCAN's least direct gap by 0.19 eV, to 1.96 eV, which the shift makes 3.34 eV. It narrows r²SCAN's band gap by 0.25 eV, and the same change turns the 3.49 eV in HSE06 into 3.24 eV.", "Some polarisation reaches 1 per μm at 3.36 eV, and at 3.49 eV all of them do, a spread of 0.12 eV. The first polarisation lies along b and the last nearly perpendicular to the bc plane, 90° apart.", "Up to 10 eV, the mean ε₂, smoothed by 0.1 eV, has a peak of 5.6 at 8.2 eV.", "Without the coupling, by the same functional and shift, absorption would reach 1 per μm at 3.71 eV, which is 0.22 eV above its band gap of 3.49 eV; the index at 589 nm would be 2.02; the Abbe number would be 24.0; a film's efficiency would be 0.6%.", "With an empty 5f shell, the real absorption can begin far under HSE06's gap. UO₃'s begins about 1 eV under it (Wei et al., Chem. Sci. 16, 6744, 2025), and uranyl salts absorb from 2.5 eV (Skrodzki et al., Sci. Rep. 8, 11629, 2018), though our HSE06 gives UO₂F₂ a gap of 5.0 eV. r²SCAN misplaces the f levels of uranium, so the transitions from or to them are unreliable.", "A uranyl group also absorbs light from about 2.5 eV (Skrodzki et al., 2018, Sci. Rep. 8, 11629), by an excitation within the group, which a band gap leaves out."]}, "run_times": {"this_property": ["r²SCAN single point, 2 runs (9 atoms): 10 s (48 k-points) and 22 s (192 k-points) on 4 vCPUs (Intel Xeon).", "r²SCAN single point with band energies, 2 runs (9 atoms, 48 k-points): 17 s (bands at 34 k-points) and 21 s (bands at 97 k-points) on 4 vCPUs (Intel Xeon).", "HSE06 single point with band energies (9 atoms, 50 k-points, bands at 5 k-points): 64 s on 16 vCPUs (AMD EPYC).", "r²SCAN+SOC single point with band energies (9 atoms, 48 k-points, with a search for the band edges over many further k-points): 11 s on 16 vCPUs (AMD EPYC).", "r²SCAN+SOC single point with independent-particle optics (9 atoms, 80 k-points, 2,160-point k-mesh for the optics, 106 empty bands): 26 min on 16 vCPUs (AMD EPYC).", "r²SCAN single point with independent-particle optics (9 atoms, 80 k-points, 2,160-point k-mesh for the optics, 93 bands): 36 s on 16 vCPUs (AMD EPYC).", "r²SCAN single point with independent-particle optics (9 atoms, 80 k-points, 93 bands, k·p interpolation between the k-points): 72 s on 4 vCPUs (Intel Xeon).", "Together these used 7.7 vCPU-hours."]}}